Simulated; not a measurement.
{"formula": "Pt3Zn7", "space_group": "C2/m", "property": "electric field gradients and quadrupole couplings", "method": {"name": "r²SCAN", "program": "dft", "known_error": "These runs use's own PAW data, which differ from the ground state's."}, "notes": ["The gradients are for atoms at rest. Vzz is the tensor's principal value of largest size. A coupling is the size of eQVzz/h, for the isotope's tabulated quadrupole moment Q (Stone, IAEA, INDC(NDS)-0833, 2021). A site's number counts its element's sites in the structure's order.", "Spin–orbit coupling is left out, which can move the gradients at and beside Pt. In our tests it moved some heavy elements' by next to nothing, and Bi's in Bi₂Se₃ by over half."], "caution": "Some of these results are doubtful; see the notes after them.", "structure": {"cell": {"a": 13.905, "b": 3.858, "c": 5.387, "beta": 102.83}, "sites": [["Pt", "2a", 0, 0, 0], ["Pt", "4i", 0.1934, 0, 0.6232], ["Zn", "2c", 0, 0, 0.5], ["Zn", "4i", 0.2004, 0, 0.1178], ["Zn", "4i", 0.3944, 0, 0.6914], ["Zn", "4i", 0.4029, 0, 0.1963]], "relaxed_in": "r²SCAN", "starting_structure": "a calculated one from the Alexandria database"}, "values": {"sites": {"Pt1": {"Vzz_1e21_V_per_m2": -2.42, "asymmetry": 0.49, "Vzz_axis": "at 62° to its shortest bond (to Zn)"}, "Pt2": {"Vzz_1e21_V_per_m2": -4.49, "asymmetry": 0.43, "Vzz_axis": "at 23° to its shortest bond (to Zn)"}, "Zn1": {"Vzz_1e21_V_per_m2": 4.62, "asymmetry": 0.76, "isotope": "67Zn", "quadrupole_coupling_size_MHz": 13.6, "highest_NQR_line_MHz": 3.75}, "Zn2": {"Vzz_1e21_V_per_m2": -2.71, "asymmetry": 0.21, "isotope": "67Zn", "quadrupole_coupling_size_MHz": 8.01, "highest_NQR_line_MHz": 2.38}, "Zn3": {"Vzz_1e21_V_per_m2": 2.68, "asymmetry": 0.15, "isotope": "67Zn", "quadrupole_coupling_size_MHz": 7.9, "highest_NQR_line_MHz": 2.36}, "Zn4": {"Vzz_1e21_V_per_m2": 5.86, "asymmetry": 0.12, "isotope": "67Zn", "quadrupole_coupling_size_MHz": 17.3, "highest_NQR_line_MHz": 5.17}}}, "ground_state": {"method": "r²SCAN", "program": "dft", "energy_above_hull_meV_per_atom": 39, "magnetic_order": "none"}, "notes_on_the_results": {"notes": ["At Pt1, a coarser mesh of k-points changes the gradient by 9%.", "By Löwdin's projections in the DFT code, Pt1's d orbitals hold 9.38 electrons, and dxy + dx²−y² − (dxz + dyz)/2 − dz² is 0.00, with z along the axis of Vzz; Pt2's d orbitals hold 9.37 electrons, and dxy + dx²−y² − (dxz + dyz)/2 − dz² is 0.00, with z along the axis of Vzz. These counts move charge from anions to cations, so they compare only between sites with like neighbours, and to about 0.03 electron. A positive imbalance makes Vzz more positive, but uneven p orbitals, which aren't counted, often outweigh it.", "The gradient at Pt1 and Pt2 is what is left of large parts that cancel.", "At Zn1, Zn2, Zn3 and Zn4, a coarser mesh of k-points may change the gradient by up to a quarter, or by 0.04 × 10²¹ V/m² where it is small.", "We haven't compared a gradient at Pt1 and Pt2 with measurement, so the known error doesn't cover it."]}, "run_times": {"this_property": ["r²SCAN single point with electric field gradients (10 atoms, 3,240 k-points): 39 s on 16 vCPUs (Intel Xeon).", "r²SCAN single point with electric field gradients on a coarser k-mesh as a check (10 atoms, 1,500 k-points): 2.5 min on 4 vCPUs (Intel Xeon).", "r²SCAN single point (10 atoms, 675 k-points): 19 s on 16 vCPUs (AMD EPYC).", "Together these used 25 vCPU-minutes."]}}